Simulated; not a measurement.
{"formula": "RuGe", "space_group": "P2_13", "property": "doping limits", "method": {"name": "r²SCAN supercells of the charged native defects, at one k-point, corrected for their size, and set against HSE06's band edges", "program": "VASP 6.6.1, with our DFT code for the band edges and the permittivity, and pydefect 0.10.1 for the correction", "known_error": "Where two crystals' limits differed by 0.75 eV or more, the one with the lower value had reached the higher measured carrier density in 26 of 26 p-type pairs, mostly against three oxides, and 36 of 47 n-type ones, and in wide gaps the limits can be too hopeful by 0.7 eV or more."}, "notes": ["A limit is the Fermi level at which the first of these native defects costs nothing, and says nothing of whether a dopant dissolves or is shallow.", "The remaining notes are on the crystal's structure and ground state.", "In an intermetallic compound, boride, carbide or silicide of a transition metal, the gap in r²SCAN can be too wide as well as too narrow."], "caution": "The crystal's structure or ground state is in some doubt; see the notes after the results.", "values": {"host_band_gap_eV": 0.61, "p_type_limit_above_valence_band_eV": -1.23, "n_type_limit_below_conduction_band_eV": 0.01, "growth_for_these_limits": "the only one that competing phases leave"}, "structure": {"cell": {"a": 4.854}, "sites": [["Ru", "4a", 0.3727, 0.3727, 0.3727], ["Ge", "4a", 0.6639, 0.6639, 0.6639]], "relaxed_in": "r²SCAN", "starting_structure": "a calculated one from the Materials Project"}, "ground_state": {"method": "r²SCAN", "program": "our DFT code", "energy_above_hull_meV_per_atom": 7, "magnetic_order": "none"}, "notes_on_the_results": {"notes": ["The limits are from vacancies of Ru and Ge; interstitial Ru and Ge; the antisites Ru on Ge and Ge on Ru. Net charges are in brackets, with any spin. The elements' usual charges are no guide here, so each is taken with its electrons paired at growing charges of both signs, up to one that is too great for it, and beyond 4 only as far as its ions' full charges lead. Unpaired electrons are tried where one of those states has a level for them. A listed state needn't be the defect's stable one anywhere in the gap, and at a high charge may include carriers that the host traps beside it. A defect that rebuilds its bonds in a way that wasn't calculated may cost less, which would make a limit too hopeful. The supercell has 64 atoms, and its images lie 9.7 Å apart. There, at one mean-value k-point, away from Γ, VASP relaxed 74 defect structures with PBEsol, and then, with r²SCAN, each defect's best at each charge that it held. A relaxation stops, often at its first step in the second functional, once it is predicted to gain under 4 meV more in the first or 8 meV in the second, and that gain is counted. One that runs out of steps may have up to 50 meV left. The size correction (after Kumagai and Oba) uses a static permittivity of 54, from our DFT code's perturbation theory with r²SCAN. That functional gives this crystal a direct gap of only 0.29 eV, so the permittivity is a rough one, from a coarse k-mesh that avoids the points of high symmetry.", "Aligned by the mean electrostatic potential, HSE06's valence-band top lies 0.24 eV below r²SCAN's, and its conduction-band bottom 0.19 eV above r²SCAN's, whose gap is 0.19 eV with the supercell's settings. The chemical potentials are bounded by the crystal's competing phases, calculated in our DFT code with r²SCAN at 0 K. Any lower form of its own formula is ignored. These energies put the crystal 7 meV per atom above its competing phases of other formulas, which is within the functional's error, so it is taken as level with them, which narrows the chemical potentials' range or fixes them.", "p-type limit: −1.23 eV, counted from the valence-band top into the gap, and so inside the band. Only with the Fermi level there would Ge on Ru (2+) cost nothing. This is with chemical potentials, counted from the elements at 0 K, of 0.00 eV for Ru and −0.54 eV for Ge, in equilibrium with elemental Ru and solid Ru₂Ge₃ from the Materials Project.", "In that growth, with the Fermi level at the valence-band top, the formation energies, in the order in which the donors would pin it, are 2.45 eV for Ge on Ru (2+), 5.11 eV for interstitial Ge (4+), 5.35 eV for interstitial Ge (2+, spin 1) and 6.28 eV for interstitial Ru (2+, spin 1). Ge on Ru (2+) has 4 Ru at 2.62 to 3.13 Å and 7 Ge at 2.66 to 2.89 Å, where Ru had 7 Ge at 2.45 to 2.80 Å and 6 Ru at 2.97 Å, and lies 0.5 Å off the site.", "n-type limit: 0.01 eV, counted from the conduction-band bottom into the gap. With the Fermi level there, the Ru vacancy (2−) costs nothing. By HSE06's edges that is too near the edge to tell whether n-type doping is hindered. This is in the same growth.", "In that growth, with the Fermi level at the conduction-band bottom, the formation energies, in the order in which the acceptors would pin it, are −0.03 eV for the Ru vacancy (2−), 1.26 eV for the Ge vacancy (2−), 5.15 eV for interstitial Ru (4−), 1.35 eV for Ru on Ge (−, spin 1/2), 1.45 eV for the Ge vacancy (−, spin 1/2), 4.86 eV for interstitial Ru (3−, spin 1/2), 4.61 eV for interstitial Ru (2−, spin 1), 5.47 eV for interstitial Ge (2−) and 4.83 eV for interstitial Ru (−, spin 1/2). Where a defect costs more at a greater charge, by these energies it never takes that charge with the Fermi level in the gap. Around the Ru vacancy (2−), its 7 nearest Ge (at first 2.45 to 2.80 Å away) move about 0.1 Å inwards, and its 6 nearest Ru (at first 2.97 Å away) move by under 0.05 Å on average.", "The Ru vacancy (2+), the Ru vacancy (+), the Ge vacancy (2+), the Ge vacancy (+), interstitial Ru (4+), interstitial Ru (3+), interstitial Ge (3+), Ru on Ge (2+), Ru on Ge (+), Ge on Ru (4+) and Ge on Ru (3+) are left out, since each doesn't hold that charge here, and takes electrons from the valence band or from distant atoms. Interstitial Ru (+), the Ru vacancy (4−), the Ru vacancy (3−), the Ge vacancy (4−), the Ge vacancy (3−), interstitial Ge (4−), interstitial Ge (3−), Ru on Ge (2−), Ge on Ru (2−) and Ge on Ru (−) are left out, since each doesn't hold that charge here, and gives electrons to the conduction band or to distant atoms. Whether a defect holds a charge was tested only in PBEsol or r²SCAN, so a state that is left out might be held with the Fermi level between r²SCAN's band edge and HSE06's. Both limits lie beyond r²SCAN's own band edges, so such a state could pin the Fermi level sooner. A hole or an electron in a wide orbital that is made of a band's own states is taken to move with that band's edge from r²SCAN to HSE06. The formation energies above include that change, which is 0.75 eV for interstitial Ru (4−) and 0.37 eV for interstitial Ru (3−, spin 1/2). Far inside a band, a charge state that wasn't calculated can form first. So may one that the defect doesn't hold at the band's edge. Such a limit can therefore be too hopeful, by up to about 1 eV.", "The remaining notes are on the crystal's structure and ground state.", "Learned potentials relaxed some other structures of this formula and put them higher, and DFT didn't calculate them, so one may still be lower."]}, "run_times": {"this_property": ["Our DFT code, r²SCAN single point (8 atoms, 5×5×5 k-mesh): 4 s on 4 vCPUs (AMD EPYC 9R45).", "Our DFT code, HSE06 single point with band energies, 4 runs (8 atoms, 128 k-points): from 33 s (bands at 2 k-points) to 2.5 min (bands at 15 k-points) on 16 vCPUs (AMD EPYC), summing to 7.3 min.", "Our DFT code, r²SCAN single point with band energies (8 atoms, 250 k-points, bands at 4 k-points): 8 s on 4 vCPUs (AMD EPYC).", "Our DFT code, r²SCAN DFPT permittivity and Born charges with their ground state (8 atoms, 5×5×5 k-mesh): 4.9 min on 4 vCPUs (AMD EPYC).", "Our DFT code, r²SCAN DFPT Γ-point phonons with their ground state (8 atoms, 5×5×5 k-mesh): 17 min on 4 vCPUs (AMD EPYC).", "pydefect, finite-size charge corrections, 91 runs: 1 to 3 s each on 4 vCPUs, summing to 3.3 min.", "Its runs, timed or not, include those on the perfect crystal, and any on an element, but not those behind its hull of competing phases."]}}